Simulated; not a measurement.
{"formula": "C12H44N4O16P4", "space_group": "P-1", "property": "effective masses", "method": {"name": "r²SCAN+rVV10 without spin–orbit coupling or phonons, as the bare bands' conductivity masses, averaged over each edge's carriers at 300 K", "program": "The DFT code and BoltzTraP2 26.3.1"}, "notes": ["A carrier's mass is the harmonic mean over directions.", "The distance to the next band is the least at one k-point, among the states within 0.1 eV of the edge.", "A density-of-states mass gives the effective density of states at 300 K, and can lie under the conductivity mass where a band isn't parabolic.", "Values are capped at 50 mₑ. A heavier mass is only rough, and the interpolation's noise can make it far too light.", "Coordinates of k are in the reciprocal axes of the conventional cell.", "The remaining notes are on the crystal's structure and ground state.", "In a crystal of molecules, the gap in r²SCAN+rVV10 was typically 35 to 45% narrower than by G₀W₀ in our tests."], "caution": "Some of these results are doubtful; see the notes after them.", "values": {"electron_mass_mₑ": 1.0, "electron_masses_by_direction_mₑ": {"at 24° from [11−1]": 0.89, "at 14° from the normal to the bc plane": 1.0, "at 10° from c": 1.2}, "electron_density_of_states_mass_mₑ": 1.0, "effective_density_of_conduction_states_at_300_K_per_cm3": 2.5e+19, "conduction_bottom_at": "Γ", "distance_to_the_next_conduction_band_eV": 0.6, "hole_mass_mₑ": "over 50", "hole_masses_by_direction_mₑ": {"at 21° from a": 33, "at 17° from [10−1]": "over 50", "at 16° from the normal to the ac plane": "over 50"}, "hole_density_of_states_mass_mₑ": 21, "effective_density_of_valence_states_at_300_K_per_cm3": 2.3e+21, "valence_top_at": "zone-boundary point k = (0.5, 0, 0.5)", "distance_to_the_next_valence_band_eV": 0.0}, "structure": {"cell": {"a": 8.272, "b": 8.843, "c": 10.842, "alpha": 66.09, "beta": 75.1, "gamma": 62.8}, "sites": [["C", "2i", 0.0256, 0.4475, 0.4525], ["C", "2i", 0.0865, 0.1581, 0.6455], ["C", "2i", 0.209, 0.1593, 0.4157], ["C", "2i", 0.2976, 0.9125, 0.944], ["C", "2i", 0.3729, 0.2554, 0.0528], ["C", "2i", 0.4208, 0.5843, 0.0097], ["H", "2i", 0.0704, 0.2185, 0.7201], ["H", "2i", 0.0431, 0.837, 0.3652], ["H", "2i", 0.0607, 0.7529, 0.8239], ["H", "2i", 0.0279, 0.3141, 0.9516], ["H", "2i", 0.0939, 0.5569, 0.569], ["H", "2i", 0.0894, 0.4504, 0.8254], ["H", "2i", 0.0932, 0.505, 0.3565], ["H", "2i", 0.0929, 0.1345, 0.4125], ["H", "2i", 0.1163, 0.0708, 0.1793], ["H", "2i", 0.1867, 0.0194, 0.6745], ["H", "2i", 0.1731, 0.9128, 0.9273], ["H", "2i", 0.2718, 0.2629, 0.5308], ["H", "2i", 0.293, 0.9052, 0.0474], ["H", "2i", 0.2547, 0.363, 0.0813], ["H", "2i", 0.32, 0.0312, 0.8717], ["H", "2i", 0.2452, 0.2413, 0.3163], ["H", "2i", 0.2951, 0.6032, 0.9797], ["H", "2i", 0.3249, 0.033, 0.4518], ["H", "2i", 0.3669, 0.1254, 0.1144], ["H", "2i", 0.3775, 0.2784, 0.9455], ["H", "2i", 0.3974, 0.58, 0.1147], ["H", "2i", 0.4619, 0.7571, 0.8225], ["P", "2i", 0.3781, 0.632, 0.6568], ["P", "2i", 0.4308, 0.7345, 0.3609], ["O", "2i", -0.0011, 0.3981, 0.8601], ["O", "2i", 0.0189, 0.1677, 0.1234], ["O", "2i", 0.2247, 0.5963, 0.7531], ["O", "2i", 0.3121, 0.7157, 0.5071], ["O", "2i", 0.3093, 0.8907, 0.2597], ["O", "2i", 0.3876, 0.2784, 0.629], ["O", "2i", 0.4529, 0.7471, 0.6732], ["O", "2i", 0.4499, 0.5548, 0.3412], ["N", "2i", 0.1567, 0.2582, 0.512], ["N", "2i", 0.4553, 0.7493, 0.9231]], "relaxed_in": "r²SCAN+rVV10", "starting_structure": "a measured one from the Crystallography Open Database"}, "ground_state": {"method": "r²SCAN+rVV10", "program": "dft", "energy_above_hull_meV_per_atom": 100, "magnetic_order": "none"}, "notes_on_the_results": {"notes": ["Holes, whose edge lies at the zone-boundary point k = (0.5, 0, 0.5): 32.9 mₑ at 21° from a, 67 at 17° from [10−1] and 120 at 16° from the normal to the ac plane, with a harmonic mean of 56. Their density-of-states mass, with all bands and valleys, is 20.5 mₑ. At the edge's own wavevector, the next band lies 0.05 eV lower. Among the states within 0.1 eV of the edge, that vertical distance falls to zero.", "HSE06 puts the valence top at Γ, so the holes' masses may differ from these.", "A check of the slopes at some points suggests that the interpolation makes the holes about 8% too heavy.", "The remaining notes are on the crystal's structure and ground state.", "Its volume ends 7% smaller than in the measured structure from which it began. The calculation leaves out thermal and zero-point expansion."], "on_the_method": {"known_error": "We have no test on crystals of molecules or on bands as narrow as its holes', whose masses depend strongly on the functional, and whose real carriers often hop as small polarons."}}, "run_times": {"this_property": ["r²SCAN+rVV10 single point with band energies, 5 runs (80 atoms, 18 k-points): from 41 s (bands at 51 k-points) to 88 s (bands at 320 k-points) on 16 vCPUs (Intel Xeon), summing to 5.7 min.", "BoltzTraP2, band interpolation and Boltzmann transport (80 atoms, 11 bands, 463 irreducible k-points): 6 s on 4 vCPUs (AMD EPYC).", "Together these used 92 vCPU-minutes."]}}